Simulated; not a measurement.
{"formula": "Hf5Ga3", "space_group": "P6_3/mcm", "property": "optical response and colour of a metal", "method": {"name": "r²SCAN", "program": "dft", "known_error": "In our tests on 21 metals, its reflectance near 633 nm missed the measured one by 4 percentage points in the median, but by 19 to 28 in copper, TiN and AuAl₂, and in an earlier test by 38 in VN."}, "notes": ["The spectrum is that of independent particles, without local fields or spin–orbit coupling. The free electrons' damping isn't calculated, but taken as 0.1 eV. The transitions between bands are smeared by 0.1 eV, and their lifetimes, which would smooth peaks and dips, are left out.", "A reflectance is a flat surface's at normal incidence, and the colour is that of its mirror reflection in daylight. They and ε are means over polarisations. The film is free-standing and has that mean ε, and the sunlight is AM1.5G. The sphere is far smaller than the wavelength, and a value for a range is a mean over photon energy.", "These are the figures of the magnetic order that is given, and can change much with that order. The plasma energy and colour can be far off if the moments are false.", "The lowest plasmon is taken as the first energy at which ε₁ rises through zero with an ε₂ under 2, or under 5 if that zero is sharp. The strongest peak of energy loss can lie far higher. Over 8 eV ε₁ often grazes zero, so the plasmon can be many eV wide, and another zero could have counted. Its energy hasn't been tested against measurement."], "caution": "The crystal's structure or ground state is in some doubt; see the notes after the results.", "structure": {"cell": {"a": 7.961, "c": 5.678}, "sites": [["Hf", "4d", "1/3", "2/3", 0], ["Hf", "6g", 0.2427, 0, 0.25], ["Ga", "6g", 0.6075, 0, 0.25]], "relaxed_in": "r²SCAN", "starting_structure": "a measured one from the Crystallography Open Database"}, "values": {"unscreened_plasma_energy_of_free_electrons_eV": 2.52, "least_unscreened_plasma_energy_over_polarisations_eV": 2.13, "polarisation_of_plasmon_and_onset": "along c", "lowest_plasmon_eV": 16.37, "interband_onset_eV": null, "reflectance_percent": {"450 nm": 49, "550 nm": 59, "633 nm": 53, "650 nm": 53}, "permittivity_at_633_nm": {"ε1": 6.2, "ε2": 24}, "interband_ε2": {"0.5 eV": 30, "0.75 eV": 26, "1 eV": 28, "1.25 eV": 29, "1.5 eV": 25, "2 eV": 24, "3 eV": 9.9, "5 eV": 7.1}, "colour_CIELAB": {"L*": 80, "a*": -7, "b*": 6, "C*": 10}, "sunlight_absorbed_by_an_opaque_piece_percent": 46, "daylight_through_a_10_nm_film_percent": 19, "width_of_hyperbolic_range_eV": 0.0, "absorption_of_a_small_sphere_in_water_um2_per_um3": {"400 to 700 nm": 16, "700 to 1350 nm": 4.2}, "mean_interband_ε2_from_800_to_2500_nm": 27}, "ground_state": {"method": "r²SCAN", "program": "dft", "energy_above_hull_meV_per_atom": 0, "magnetic_order": "ferromagnetic", "kind_of_order_is_decided_in_this_method": false}, "notes_on_the_results": {"notes": ["The free electrons' plasma energy is 2.52 eV (2.1 across c and 3.2 along c). The plasmon is given for light polarised along c, where the crystal conducts best. That polarisation's ε₁ first rises through zero at 0.69 eV, but with an ε₂ of 25 that is too damped to count as a plasmon. The lowest zero that is sharp, or has little loss, is the plasmon at 16.37 eV.", "Up to 8 eV, the mean ε₂ of the transitions between bands has a local peak of 11 at 6.6 eV. For light polarised along c, the ε₂ of the transitions between bands is already over 1 at 0.3 eV, the lowest energy that is looked at, so no onset is given. A clear window, in which it stays under 1 just above the plasmon, is looked for only where the plasmon lies under 5 eV.", "At 633 nm, depending on the polarisation, it reflects 51% across c and 57% along c, a contrast of 6 points.", "Between 0.5 and 5 eV, a small sphere of it in water absorbs with its most prominent peak at 4.68 eV, where its cross-section for each volume is 51 μm² per μm³ and ε is −0.32 + 7.6i for the polarisation that absorbs most. The sphere's plasmon needs ε₁ near −3.5 and a small ε₂.", "From 4.31 eV to 4.71 eV, ε₁ is negative for one polarisation and positive for another, and that is the widest of several such stretches. But to count as hyperbolic it has to be larger in size than ε₂ in both, and no such range is 0.05 eV wide. Within that stretch it comes nearest at 4.60 eV, where ε is 1.3 + 7.1i across c and −0.77 + 8.5i along c.", "The remaining notes are on the crystal's structure and ground state.", "Learned potentials relaxed some other structures of this formula and put them higher, and DFT didn't calculate them, so one may still be lower.", "The magnetic order is undecided, since the lowest states are too close to rank with confidence. DFT often gives a metal weak moments that the real one lacks, so this one's may not be real.", "The moments vanish in a run with spin–orbit coupling, so the magnetic order that is given may exist only without it."]}, "run_times": {"this_property": ["r²SCAN single point with independent-particle optics (16 atoms, 432 k-points, 140 empty bands, spin-polarised): 51 min on 16 vCPUs (AMD EPYC)."]}}